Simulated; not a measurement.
{"formula": "Tl3La2MnS6", "space_group": "C2/m", "property": "orbital make-up of the electronic states", "method": {"name": "r²SCAN+rVV10, with Löwdin's projections of the states", "program": "our DFT code", "known_error": "In our tests on 61 crystals, our DFT code and VASP agreed within 0.05 eV on a centre and 1 point on a share nine times in ten, but another choice of orbitals often changes a share by 10 to 60% of itself, and typically moves a centre by 0.1 eV, or by 0.3 for an early metal's d and 0.7 for a metal's p."}, "notes": ["Our DFT code projects the states on free atoms' orbitals, made orthogonal by Löwdin's method, and our own script averages over energy, so counts and shares are approximate.", "A shell's centre is the mean energy of the middle 80% of its filled states, over all its element's atoms, and its marks are the means around their 10% and 90% points. Its count includes its share of the bonds, so a formally empty shell has one too.", "Energies are from the valence-band top, and states are counted down to −12 eV, or −17 for Tl 6s, Tl 6p, La 5d and S 3p. A shell may have gaps between its marks, so its centre is a mean and needn't be a level. Weight in a distant band can pull a mark far out, and the centre too.", "The shares of the highest filled and the lowest empty state are means over any states that are degenerate with them. Those within 0.3 eV can differ, since a flatter band nearby can outweigh that state.", "The rest of the states lies in shells that aren't named, such as most elements' outer s, or in no orbital, as between the atoms. Most metals' empty p shells aren't projected on, so their neighbours' counts and shares take in part of that weight.", "The d shell of La is wide enough to take in part of the neighbours' states, so its weight in the filled states can be too high.", "The f shell of La is empty in the free atom, so its count is mixed in from other states, and its weight in the filled states depends much on the projection.", "These states are calculated without spin–orbit coupling, which would split Tl 6p.", "The remaining notes are on the crystal's structure and ground state.", "Without a U, the gap in r²SCAN+rVV10 of a compound with moments on an open d shell can be several times too narrow.", "r²SCAN+rVV10 can choose the wrong magnetic order, or give one to a crystal that really has none."], "values": {"filled_shells": {"Tl 6s": {"electrons_per_atom": 1.9, "centre_eV": -4.56, "lower_mark_eV": -6.1, "upper_mark_eV": -1.0}, "Tl 6p": {"electrons_per_atom": 1.0, "centre_eV": null, "lower_mark_eV": null, "upper_mark_eV": -1.5}, "La 5d": {"electrons_per_atom": 1.7, "centre_eV": null, "lower_mark_eV": null, "upper_mark_eV": -1.4}, "La 4f": {"electrons_per_atom": 0.2, "centre_eV": -1.78, "lower_mark_eV": -3.8, "upper_mark_eV": -0.8}, "Mn 3d": {"electrons_per_atom": 5.2, "centre_eV": -3.39, "lower_mark_eV": -4.3, "upper_mark_eV": -1.6}, "S 3p": {"electrons_per_atom": 4.7, "centre_eV": -2.49, "lower_mark_eV": -4.6, "upper_mark_eV": -1.1}}, "shares_within_0.3_eV_of_the_valence_band_top_percent": {"S 3p": 67, "Tl 6s": 20, "La 4f": 4, "Mn 3d": 3, "La 5d": 2, "Tl 6p": 2, "the rest": 3}, "shares_within_0.3_eV_of_the_conduction_band_bottom_percent": {"S 3p": 47, "Mn 3d": 29, "Tl 6p": 7, "La 5d": 6, "Tl 6s": 4, "La 4f": 2, "the rest": 6}, "shares_of_the_highest_filled_state_percent": {"S 3p": 71, "Tl 6s": 21, "La 4f": 5, "Tl 6p": 1, "the rest": 2}, "shares_of_the_lowest_empty_state_percent": {"S 3p": 44, "Mn 3d": 28, "La 5d": 8, "Tl 6p": 8, "Tl 6s": 7, "La 4f": 1, "the rest": 5}}, "structure": {"cell": {"a": 7.146, "b": 11.93, "c": 7.759, "beta": 108.71}, "sites": [["Tl", "2a", 0, 0, 0], ["Tl", "4g", 0, 0.3278, 0], ["La", "4h", 0, 0.1647, 0.5], ["Mn", "2d", 0, 0.5, 0.5], ["S", "4i", 0.2552, 0, 0.7319], ["S", "8j", 0.2077, 0.3566, 0.6864]], "relaxed_in": "r²SCAN+rVV10", "starting_structure": "a calculated one from the Alexandria database"}, "ground_state": {"method": "r²SCAN+rVV10", "program": "our DFT code", "energy_above_hull_meV_per_atom": 74, "magnetic_order": "antiferromagnetic"}, "notes_on_the_results": {"notes": ["Part of Tl 6p lies far down, among the s bands, which pull its lower mark down to −12.5 eV, and can pull its centre too, which comes out at −4.69 eV, so neither is given as a value.", "Part of La 5d lies far down, among the s bands, which pull its lower mark down to −12.3 eV, and can pull its centre too, which comes out at −4.02 eV, so neither is given as a value."]}, "run_times": {"this_property": ["Our DFT code, r²SCAN+rVV10 single point with density of states (24 atoms, 4×4×4 k-mesh, 288-point k-mesh for the density of states, spin-polarised): 2.5 min on 16 vCPUs (Intel Xeon)."]}}